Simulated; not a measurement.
{"formula": "V2AtCl5", "space_group": "Pm", "property": "electric field gradients and quadrupole couplings", "method": {"name": "r²SCAN+U+rVV10 (U = 1 eV on V)", "program": "dft", "known_error": "In our tests on 74 crystals, none a known magnet or with a U, 83 quadrupole couplings lay typically 10% from the measured ones, but small ones can be far off, and in four salts with nearly degenerate d orbitals Fe's Mössbauer splittings were mostly 1.6 to 3 times too large."}, "notes": ["The gradients are for atoms at rest. Vzz is the tensor's principal value of largest size. A coupling is the size of eQVzz/h, for the isotope's tabulated quadrupole moment Q (Stone, IAEA, INDC(NDS)-0833, 2021). A site's number counts its element's sites in the structure's order.", "Spin–orbit coupling is left out, which can move the gradients at and beside At. In our tests it moved some heavy elements' by next to nothing, and Bi's in Bi₂Se₃ by over half.", "We haven't compared a gradient at At with measurement, so the known error doesn't cover it.", "The gradients are those of the magnetic state, whose order, uneven filling of the orbitals or slight distortion can give a site a gradient or an asymmetry that the structure's symmetry forbids. Where it makes a site's atoms differ, the largest is given. An NQR line leaves out the hyperfine field of that order, which would split it.", "The remaining notes are on the crystal's structure and ground state.", "The crystal's structure is within 0.1 Å of space group Amm2.", "Nearly all the compounds of At from which the hull is built are copies of like elements' compounds, so a missing competing phase is likelier than usual.", "Spin–orbit coupling, left out unless a result names it, is strong in At. In our r²SCAN tests it raised four astatides' formation energies by 0.2 eV per At atom, lowered KAtF₄'s by as much, and narrowed the astatides' gaps by up to 0.9 eV.", "The ground state's two gaps alone don't show whether spin–orbit coupling has inverted the bands.", "In our tests on five chlorides and bromides, the gap in r²SCAN with a U was up to 1.5 eV too narrow.", "With spin–orbit coupling a gap in r²SCAN+U+rVV10 is usually too narrow, unless the bands are inverted, so it needn't be nearer the real one than the gap without.", "r²SCAN+U+rVV10 can choose the wrong magnetic order, or give one to a crystal that really has none.", "With a U, an order of the d orbitals can distort a crystal far more than it really does."], "caution": "Some of these results are doubtful; see the notes after them.", "values": {"sites": {"V": {"Vzz_1e21_V_per_m2": 7.48, "asymmetry": 0.76, "isotope": "51V", "quadrupole_coupling_size_MHz": 9.41, "highest_NQR_line_MHz": 1.89}, "At": {"Vzz_1e21_V_per_m2": -62.1, "asymmetry": 0.98}, "Cl1": {"Vzz_1e21_V_per_m2": -11.5, "asymmetry": 0.23, "Vzz_axis": "at 88° to its shortest bond (to V)", "isotope": "35Cl", "quadrupole_coupling_size_MHz": 22.8, "highest_NQR_line_MHz": 11.5}, "Cl2": {"Vzz_1e21_V_per_m2": -8.26, "asymmetry": 0.16, "Vzz_axis": "at 88° to its shortest bond (to V)", "isotope": "35Cl", "quadrupole_coupling_size_MHz": 16.3, "highest_NQR_line_MHz": 8.19}, "Cl3": {"Vzz_1e21_V_per_m2": -8.48, "asymmetry": 0.23, "Vzz_axis": "at 88° to its shortest bond (to V)", "isotope": "35Cl", "quadrupole_coupling_size_MHz": 16.8, "highest_NQR_line_MHz": 8.45}, "Cl4": {"Vzz_1e21_V_per_m2": -8.88, "asymmetry": 0.15, "Vzz_axis": "at 90° to its shortest bond (to V)", "isotope": "35Cl", "quadrupole_coupling_size_MHz": 17.5, "highest_NQR_line_MHz": 8.8}, "Cl5": {"Vzz_1e21_V_per_m2": -12.1, "asymmetry": 0.24, "Vzz_axis": "at 89° to its shortest bond (to V)", "isotope": "35Cl", "quadrupole_coupling_size_MHz": 24.0, "highest_NQR_line_MHz": 12.1}}}, "structure": {"cell": {"a": 6.335, "b": 6.024, "c": 6.343, "beta": 116.37}, "sites": [["V", "2c", 0, 0.2538, 0], ["At", "1a", 0.3554, 0, 0.3503], ["Cl", "1a", 0.0187, 0, 0.7167], ["Cl", "1a", 0.7138, 0, 0.0083], ["Cl", "1b", 0.2832, 0.5, 0.9783], ["Cl", "1b", 0.7135, 0.5, 0.7172], ["Cl", "1b", 0.9784, 0.5, 0.2865]], "relaxed_in": "r²SCAN+U+rVV10 (U = 1 eV on V)", "starting_structure": "a guess, made by putting other elements into another crystal's structure, with its cell estimated from like compounds, by learned potentials and a fit to DFT's volumes"}, "ground_state": {"method": "r²SCAN+U+rVV10", "program": "dft", "energy_above_hull_meV_per_atom": 109, "magnetic_order": "antiferromagnetic"}, "notes_on_the_results": {"notes": ["By Löwdin's projections, Cl1's p orbital along the axis of Vzz holds 1.95 electrons, and the two across it 1.76 each on average; Cl4's p orbital along the axis of Vzz holds 1.90 electrons, and the two across it 1.77 each on average; Cl5's p orbital along the axis of Vzz holds 1.95 electrons, and the two across it 1.75 each on average. These counts move charge from anions to cations, so they compare only between sites with like neighbours, and to about 0.03 electron. In our tests an imbalance of under 0.2 electron followed the gradient poorly.", "Where the asymmetry is near 1, Vzz's sign and axis say little.", "The remaining notes are on the crystal's structure and ground state.", "The crystal's relaxation began in space group Amm2 with 8 atoms in the primitive cell, and didn't keep that symmetry.", "The electrons with a U may settle in several states, and this is the lowest that a search found in this cell."]}, "run_times": {"this_property": ["r²SCAN+U+rVV10 single point with electric field gradients (16 atoms, 90 k-points, spin-polarised): 32 s on 16 vCPUs (AMD EPYC).", "r²SCAN+U+rVV10 single point (16 atoms, 90 k-points, spin-polarised): 37 s on 16 vCPUs (AMD EPYC).", "Together these used 18 vCPU-minutes."]}}